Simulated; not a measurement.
{"formula": "NbV2", "space_group": "P6_3/mmc", "property": "optical response and colour of a metal", "method": {"name": "r²SCAN", "program": "dft", "known_error": "In our tests on 21 metals, its reflectance near 633 nm missed the measured one by 4 percentage points in the median, but by 19 to 28 in copper, TiN and AuAl₂, and in an earlier test by 38 in VN."}, "notes": ["The spectrum is that of independent particles, without local fields or spin–orbit coupling. The free electrons' damping isn't calculated, but taken as 0.1 eV. The transitions between bands are smeared by 0.1 eV, and their lifetimes, which would smooth peaks and dips, are left out.", "A reflectance is a flat surface's at normal incidence, and the colour is that of its mirror reflection in daylight. They and ε are means over polarisations. The film is free-standing and has that mean ε, and the sunlight is AM1.5G. The sphere is far smaller than the wavelength, and a value for a range is a mean over photon energy.", "The lowest plasmon is taken as the first energy at which ε₁ rises through zero with an ε₂ under 2, or under 5 if that zero is sharp. The strongest peak of energy loss can lie far higher. Over 8 eV ε₁ often grazes zero, so the plasmon can be many eV wide, and another zero could have counted. Its energy hasn't been tested against measurement."], "values": {"unscreened_plasma_energy_of_free_electrons_eV": 2.62, "least_unscreened_plasma_energy_over_polarisations_eV": 2.54, "polarisation_of_plasmon_and_onset": "none, as they are those of the mean ε", "lowest_plasmon_eV": 10.17, "interband_onset_eV": null, "reflectance_percent": {"450 nm": 61, "550 nm": 65, "633 nm": 63, "650 nm": 63}, "permittivity_at_633_nm": {"ε1": 2.7, "ε2": 40}, "interband_ε2": {"0.5 eV": 71, "0.75 eV": 55, "1 eV": 53, "1.25 eV": 46, "1.5 eV": 45, "2 eV": 40, "3 eV": 20, "5 eV": 12}, "colour_CIELAB": {"L*": 84, "a*": -2, "b*": 3, "C*": 4}, "sunlight_absorbed_by_an_opaque_piece_percent": 36, "daylight_through_a_10_nm_film_percent": 11, "width_of_hyperbolic_range_eV": 0.0, "absorption_of_a_small_sphere_in_water_um2_per_um3": {"400 to 700 nm": 9.6, "700 to 1350 nm": 2.9}, "mean_interband_ε2_from_800_to_2500_nm": 52}, "structure": {"cell": {"a": 5.092, "c": 8.056}, "sites": [["Nb", "4f", "1/3", "2/3", 0.0615], ["V", "2a", 0, 0, 0], ["V", "6h", 0.8308, 0.6616, 0.25]], "relaxed_in": "r²SCAN", "starting_structure": "a calculated one from the Open Quantum Materials Database"}, "ground_state": {"method": "r²SCAN", "program": "dft", "energy_above_hull_meV_per_atom": 0, "magnetic_order": "none"}, "notes_on_the_results": {"notes": ["The free electrons' plasma energy is 2.62 eV (2.7 across c and 2.5 along c). The mean ε₁ first rises through zero at 0.53 eV, but with an ε₂ of 73 that is too damped to count as a plasmon. The lowest zero that is sharp, or has little loss, is the plasmon at 10.17 eV.", "Up to 8 eV, the mean ε₂ of the transitions between bands has a local peak of 27 at 4.4 eV. It is already over 1 at 0.3 eV, the lowest energy that is looked at, so no onset is given. A clear window, in which it stays under 1 just above the plasmon, is looked for only where the plasmon lies under 5 eV.", "Between 0.5 and 5 eV, a small sphere of it in water absorbs with its most prominent peak at 3.99 eV, where its cross-section for each volume is 23 μm² per μm³ and ε is −1.1 + 18i for the polarisation that absorbs most. The sphere's plasmon needs ε₁ near −3.5 and a small ε₂.", "From 3.58 eV to 3.86 eV, ε₁ is negative for one polarisation and positive for another, and that is the widest of several such stretches. But to count as hyperbolic it has to be larger in size than ε₂ in both, and no such range is 0.05 eV wide. Within that stretch it comes nearest at 3.72 eV, where ε is 1.0 + 17i across c and −1.6 + 18i along c."]}, "run_times": {"this_property": ["r²SCAN single point with independent-particle optics (12 atoms, 486 k-points, 116 empty bands): 19 min on 16 vCPUs (AMD EPYC)."]}}